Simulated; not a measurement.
{"material": "amorphous SiO₂/largely crystalline HfO₂ with an oxide layer of 50% Dy and 50% Mg", "family": "dipole layers between amorphous silica and largely crystalline hafnia", "design": {"dopant": "Mg", "codopant": "Dy", "share": 50}, "added_cations_1e14_per_cm2": {"Dy": 3.63, "Mg": 3.63}, "method": "Learned potentials made this structure. NEP89 quenched the two films, and PET-MAD relaxed them, and then, with every mass set to 25 u, melted the middle of the stack at 5000 K, held it at 3200 K for 4.5 ps, cooled it to 1400 K in 9 ps and then to 100 K, and relaxed it. r²SCAN in our DFT code at 500 eV (PAW, Γ point, dipole correction) then relaxed it for up to 12 steps, towards 0.12 eV/Å. Atoms tagged 0 stayed where the potentials put them, and those tagged 2 moved as one body. The undoped stacks' and crystalline oxides' values were calculated beforehand in our DFT code, with the same PAW files. A threshold shift is the vacuum step of a blank, which is the same stack with a layer of HfO₂, less this stack's. The learned potential is poor for open 4f shells, so it melted Y in place of Dy, and only the DFT relaxation tells the two apart. There Dy is trivalent, with its 4f electrons held in the core, so their levels are left out of the gap.", "check_against_measurements": "This method missed its check: for six elements, differences between mean shifts were 0.32 V off, where 0.25 was allowed and predicting no change gives 0.44. That supports a large change's direction, and not its size. The other quantities are unchecked. Measured with Dy alone, in other stacks: about −0.25 V from a 1 nm cap, of which an unknown share reached the interface (Van Elshocht et al., Journal of Vacuum Science and Technology B 27, 209, 2009).", "limits": "There is no silicon channel, gate metal or fixed charge, and the layer was put at the interface by hand. The potentials have no explicit long-range electrostatics. PET-MAD's energies favour large dipoles more than r²SCAN's do, so it probably exaggerates differences between layers. The slab's free faces can set its gap. The melt's height is fixed by an assumed volume for each oxide, which the added thickness mostly repeats.", "note": "This is one small glass. Its step scatters from glass to glass by 0.6 to 1.2 V, depending on the layer, so only the mean of many is a prediction. A state's shares are as our DFT code divides it among the atoms, and another division would give other shares.", "caution": "Some of these results are doubtful; see the notes after them.", "zero_of_the_shifts": "The blank only adds HfO₂ to HfO₂, which should shift nothing, yet its vacuum step lies 0.26 ± 0.05 V from that of the stack with no layer, for an unknown cause. So the zero of these shifts is unsure by about that much, and those from the blank were mostly more negative than the measured ones.", "threshold_shift_of_all_cells_V": {"mean": -0.388, "standard_error": 0.078, "cells": 128, "mean_from_the_stack_with_no_layer": -0.124}, "r2SCAN": {"vacuum_step_hafnia_less_silica_eV": -0.54, "slab_gap_eV": 3.888, "highest_filled_state_shares": {"O": 0.96, "Si": 0.0, "Hf": 0.04, "Dy": 0.0, "Mg": 0.0}, "lowest_empty_state_shares": {"O": 0.54, "Si": 0.04, "Hf": 0.33, "Dy": 0.04, "Mg": 0.05}, "threshold_shift_V": -0.737, "largest_force_left_eV_per_angstrom": 0.08, "dopants": {"Dy": {"effective_coordination_number": 5.44, "oxygen_bond_angstrom": 2.287, "share_of_its_oxygens_on_Si": 0.35, "share_of_its_oxygens_on_Hf": 0.7}, "Mg": {"effective_coordination_number": 3.99, "oxygen_bond_angstrom": 2.011, "share_of_its_oxygens_on_Si": 0.65, "share_of_its_oxygens_on_Hf": 0.65}}, "Si_O_Si_bridges": 40, "oxygens_on_one_Si": 16, "O_O_bonds": 0}, "structure_from_the_learned_potentials": {"cell_angstrom": [10.5, 10.5, 29.0], "elements": "O O O O O O Si O Si Si Si O O O O O Si Si Si O O O O O O Si Si Si O O O Si O O O O Si O O O O Si O O O O Si Si O O Si Si O O Si O O O O O Si Si Si Si O O O Si O O O Si O O Hf O O Hf Hf Hf O O O Hf O O O O Hf O O O Hf O O Hf O O O O Hf O Hf O O Hf O O O O O O Hf Hf Hf O Hf Hf O O O Hf Hf O Hf O O O Hf O Hf O O O O O O O O Hf Hf O O Hf Dy Dy O Mg O Mg Mg O O O Mg O O O Dy O Dy O", "tags": "010001100100101110101101100111011110100001101111011100001100000110101010222211121121122122122121222111221222211122111111122211121211212121222211111111111111111111", "positions_angstrom": [[2.609, 7.785, 8.347], [7.746, 6.226, 12.456], [5.663, 5.964, 8.564], [4.306, 8.141, 6.399], [8.296, 1.01, 6.235], [5.732, 7.645, 11.541], [7.764, 10.362, 11.447], [8.242, 5.737, 7.559], [5.286, 4.387, 8.498], [0.687, 1.626, 13.738], [10.488, 8.053, 6.513], [6.395, 3.799, 7.488], [0.07, 2.658, 12.742], [2.153, 3.563, 5.779], [5.193, 3.732, 9.959], [0.933, 9.605, 9.818], [3.924, 2.777, 10.378], [8.825, 5.439, 6.072], [1.258, 8.095, 9.212], [3.838, 4.085, 7.836], [5.158, 1.534, 14.02], [0.948, 5.925, 12.907], [0.274, 1.742, 6.069], [0.044, 4.363, 10.318], [5.272, 6.556, 13.974], [6.728, 1.001, 6.566], [0.624, 3.317, 6.313], [3.76, 2.247, 13.489], [7.71, 6.963, 9.865], [9.285, 0.227, 10.883], [6.477, 1.127, 8.194], [5.504, 0.413, 9.253], [1.508, 8.554, 12.609], [6.522, 10.48, 10.449], [4.052, 2.606, 11.958], [6.797, 8.0, 7.583], [0.943, 3.384, 9.483], [1.538, 8.068, 5.995], [9.853, 0.628, 8.263], [2.889, 5.972, 6.324], [6.051, 10.086, 6.142], [1.782, 7.065, 12.06], [0.754, 1.796, 9.93], [4.785, 4.361, 5.419], [2.38, 1.256, 13.48], [2.54, 3.462, 9.933], [5.307, 4.382, 16.774], [10.467, 0.436, 9.72], [9.567, 6.902, 5.775], [0.092, 0.113, 13.822], [4.706, 7.56, 12.79], [7.322, 7.334, 11.386], [9.976, 4.324, 5.743], [4.895, 9.647, 8.463], [7.15, 6.618, 8.376], [6.222, 2.207, 5.582], [3.353, 6.671, 12.377], [1.352, 7.098, 10.493], [7.487, 4.775, 5.31], [0.604, 3.731, 7.867], [3.409, 4.463, 6.302], [5.507, 8.925, 7.145], [6.265, 3.812, 5.868], [6.73, 1.007, 14.29], [4.256, 1.313, 9.729], [0.049, 7.833, 8.164], [7.684, 2.097, 14.989], [2.859, 7.511, 6.763], [8.12, 8.764, 11.772], [9.984, 9.557, 6.164], [4.31, 8.974, 13.393], [9.77, 0.587, 6.656], [8.88, 3.598, 21.676], [1.887, 8.849, 21.683], [7.13, 10.263, 22.162], [3.63, 1.203, 23.69], [0.804, 4.857, 16.359], [3.68, 0.88, 17.738], [2.122, 3.051, 19.762], [5.382, 2.35, 23.264], [9.737, 7.938, 14.07], [8.891, 4.63, 17.878], [3.636, 8.894, 23.642], [0.214, 0.568, 18.354], [5.707, 5.291, 18.064], [1.884, 6.127, 21.874], [7.133, 6.454, 23.686], [9.146, 5.129, 14.605], [7.132, 5.012, 22.16], [1.883, 3.599, 21.679], [6.441, 4.606, 15.622], [5.385, 3.596, 21.677], [3.632, 10.262, 22.165], [8.783, 9.995, 17.819], [8.882, 8.847, 21.68], [7.304, 6.032, 14.452], [0.134, 6.453, 23.688], [5.381, 0.875, 21.876], [7.133, 1.204, 23.686], [0.58, 2.347, 15.236], [0.184, 5.928, 18.218], [3.795, 4.773, 16.279], [8.881, 2.35, 23.261], [3.634, 3.645, 23.636], [3.79, 1.92, 19.546], [1.884, 7.598, 23.266], [1.883, 0.877, 21.875], [0.132, 1.205, 23.688], [3.634, 6.452, 23.686], [0.211, 2.076, 19.814], [0.315, 4.63, 19.824], [3.574, 4.516, 19.965], [0.132, 10.264, 22.164], [3.633, 5.012, 22.16], [8.606, 8.748, 19.525], [3.621, 9.199, 16.453], [5.451, 3.747, 19.537], [2.234, 3.298, 16.047], [7.194, 4.832, 20.076], [3.184, 3.63, 14.149], [2.177, 10.226, 18.435], [5.383, 7.599, 23.262], [1.882, 2.35, 23.264], [0.132, 8.895, 23.639], [1.864, 8.46, 17.169], [10.336, 9.885, 19.861], [1.802, 2.473, 17.835], [8.882, 0.874, 21.874], [0.262, 6.463, 14.908], [5.381, 8.847, 21.677], [7.272, 0.847, 18.395], [7.286, 10.264, 20.018], [5.383, 6.124, 21.871], [10.361, 7.42, 16.666], [7.13, 8.896, 23.636], [9.064, 1.983, 17.854], [7.132, 3.647, 23.638], [1.821, 7.009, 18.454], [0.13, 3.646, 23.635], [0.132, 5.014, 22.161], [8.883, 7.599, 23.265], [8.883, 6.126, 21.874], [9.288, 6.924, 19.196], [9.029, 3.376, 19.527], [2.533, 9.604, 14.342], [9.103, 3.357, 15.967], [7.125, 2.419, 19.562], [3.533, 5.669, 14.472], [7.415, 0.62, 12.813], [7.466, 6.103, 18.569], [10.141, 9.161, 12.568], [5.554, 0.131, 17.724], [3.246, 1.541, 15.948], [2.138, 7.33, 15.206], [10.327, 4.425, 12.162], [5.252, 2.919, 17.539], [6.889, 10.157, 15.228], [0.6, 9.947, 16.501], [9.121, 9.261, 15.652], [7.462, 7.525, 15.64], [5.834, 8.696, 16.645], [6.992, 8.023, 18.396]]}, "structure_after_r2SCAN": {"cell_angstrom": [10.5, 10.5, 29.0], "elements": "O O O O O O Si O Si Si Si O O O O O Si Si Si O O O O O O Si Si Si O O O Si O O O O Si O O O O Si O O O O Si Si O O Si Si O O Si O O O O O Si Si Si Si O O O Si O O O Si O O Hf O O Hf Hf Hf O O O Hf O O O O Hf O O O Hf O O Hf O O O O Hf O Hf O O Hf O O O O O O Hf Hf Hf O Hf Hf O O O Hf Hf O Hf O O O Hf O Hf O O O O O O O O Hf Hf O O Hf Dy Dy O Mg O Mg Mg O O O Mg O O O Dy O Dy O", "tags": "010001100100101110101101100111011110100001101111011100001100000110101010222211121121122122122121222111221222211122111111122211121211212121222211111111111111111111", "positions_angstrom": [[2.609, 7.785, 8.347], [7.764, 6.232, 12.422], [5.663, 5.964, 8.564], [4.306, 8.141, 6.399], [8.296, 1.01, 6.235], [5.757, 7.674, 11.508], [7.777, 10.366, 11.433], [8.242, 5.737, 7.559], [5.286, 4.387, 8.498], [0.706, 1.632, 13.678], [10.488, 8.053, 6.513], [6.395, 3.799, 7.488], [0.068, 2.671, 12.701], [2.153, 3.563, 5.779], [5.204, 3.728, 9.953], [0.94, 9.619, 9.805], [3.938, 2.773, 10.376], [8.825, 5.439, 6.072], [1.258, 8.106, 9.209], [3.838, 4.085, 7.836], [5.189, 1.5, 13.993], [1.001, 5.932, 12.885], [0.274, 1.742, 6.069], [0.064, 4.393, 10.304], [5.29, 6.601, 13.942], [6.728, 1.001, 6.566], [0.624, 3.317, 6.313], [3.792, 2.224, 13.471], [7.731, 6.967, 9.848], [9.288, 0.246, 10.862], [6.477, 1.127, 8.194], [5.506, 0.412, 9.254], [1.554, 8.577, 12.596], [6.524, 10.485, 10.448], [4.113, 2.594, 11.947], [6.797, 8.0, 7.583], [0.956, 3.397, 9.486], [1.538, 8.068, 5.995], [9.853, 0.628, 8.263], [2.889, 5.972, 6.324], [6.051, 10.086, 6.142], [1.814, 7.091, 12.044], [0.761, 1.809, 9.922], [4.785, 4.361, 5.419], [2.385, 1.267, 13.391], [2.553, 3.463, 9.941], [5.289, 4.385, 16.716], [10.475, 0.452, 9.713], [9.567, 6.902, 5.775], [0.104, 0.126, 13.779], [4.727, 7.6, 12.755], [7.342, 7.348, 11.364], [9.976, 4.324, 5.743], [4.895, 9.647, 8.463], [7.15, 6.618, 8.376], [6.222, 2.207, 5.582], [3.389, 6.703, 12.32], [1.338, 7.116, 10.49], [7.487, 4.775, 5.31], [0.604, 3.731, 7.867], [3.409, 4.463, 6.302], [5.507, 8.925, 7.145], [6.265, 3.812, 5.868], [6.76, 0.998, 14.281], [4.254, 1.312, 9.712], [0.049, 7.833, 8.164], [7.694, 2.104, 14.973], [2.859, 7.511, 6.763], [8.144, 8.77, 11.738], [9.984, 9.557, 6.164], [4.328, 9.015, 13.348], [9.77, 0.587, 6.656], [8.928, 3.524, 21.61], [1.935, 8.775, 21.617], [7.178, 10.189, 22.095], [3.678, 1.129, 23.624], [0.825, 4.828, 16.293], [3.718, 0.88, 17.641], [2.181, 3.011, 19.7], [5.43, 2.276, 23.198], [9.786, 7.935, 14.005], [8.926, 4.598, 17.801], [3.683, 8.82, 23.575], [0.26, 0.527, 18.297], [5.741, 5.25, 18.014], [1.931, 6.053, 21.807], [7.181, 6.38, 23.619], [9.169, 5.126, 14.547], [7.18, 4.939, 22.094], [1.93, 3.525, 21.613], [6.412, 4.608, 15.557], [5.433, 3.522, 21.611], [3.679, 10.188, 22.099], [8.865, 9.953, 17.766], [8.93, 8.773, 21.613], [7.314, 6.012, 14.41], [0.181, 6.379, 23.622], [5.428, 0.802, 21.81], [7.18, 1.13, 23.62], [0.622, 2.348, 15.176], [0.213, 5.901, 18.161], [3.787, 4.822, 16.233], [8.929, 2.276, 23.195], [3.681, 3.571, 23.569], [3.845, 1.879, 19.489], [1.932, 7.524, 23.199], [1.93, 0.803, 21.809], [0.179, 1.131, 23.622], [3.682, 6.378, 23.62], [0.265, 2.038, 19.725], [0.347, 4.591, 19.75], [3.616, 4.474, 19.9], [0.18, 10.19, 22.098], [3.68, 4.939, 22.093], [8.668, 8.709, 19.475], [3.663, 9.187, 16.396], [5.48, 3.694, 19.471], [2.273, 3.298, 15.987], [7.25, 4.766, 20.004], [3.238, 3.625, 14.114], [2.222, 10.215, 18.366], [5.431, 7.525, 23.195], [1.93, 2.276, 23.197], [0.179, 8.821, 23.573], [1.908, 8.437, 17.12], [10.399, 9.832, 19.8], [1.908, 2.454, 17.759], [8.93, 0.8, 21.807], [0.281, 6.459, 14.864], [5.428, 8.773, 21.61], [7.327, 0.778, 18.315], [7.341, 10.223, 19.946], [5.431, 6.051, 21.805], [10.372, 7.41, 16.614], [7.177, 8.822, 23.57], [9.117, 1.948, 17.782], [7.18, 3.573, 23.571], [1.842, 6.977, 18.391], [0.177, 3.572, 23.568], [0.18, 4.94, 22.095], [8.931, 7.525, 23.198], [8.931, 6.052, 21.808], [9.319, 6.879, 19.141], [9.057, 3.338, 19.447], [2.565, 9.654, 14.338], [9.172, 3.34, 15.907], [7.144, 2.376, 19.426], [3.545, 5.708, 14.436], [7.448, 0.602, 12.811], [7.497, 6.071, 18.509], [10.184, 9.173, 12.537], [5.587, 0.117, 17.655], [3.235, 1.482, 15.821], [2.168, 7.324, 15.163], [10.335, 4.451, 12.147], [5.157, 2.911, 17.445], [6.936, 10.154, 15.223], [0.663, 9.919, 16.413], [9.167, 9.239, 15.604], [7.507, 7.511, 15.574], [5.868, 8.671, 16.594], [7.041, 8.007, 18.326]]}, "notes_on_the_results": {"known_limit": "Where our DFT code holds a lanthanide's 4f shell in the core, it uses pslibrary's PAW files with an added f projector. That projector was set by agreement with VASP, so a repeat in VASP isn't wholly independent. "}, "run_times": ["melt and quench of 2 cells with the learned potential PET-MAD, 64 runs (162 atoms): 2,444 to 7,464 s each on 4 vCPUs (AMD EPYC, Intel Xeon).", "r²SCAN relaxation in our DFT code, 128 runs (162 atoms): 111 to 1,557 s each on 16 vCPUs (AMD EPYC, Intel Xeon).", "HSE06 single point in our DFT code, 4 runs (162 atoms): 434 to 1,188 s each on 16 vCPUs (AMD EPYC, Intel Xeon)."]}